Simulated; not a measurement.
{"formula": "Sc5Pd4Ge6", "space_group": "Immm", "property": "Bader charges", "method": {"name": "r²SCAN, with Bader's analysis of the density", "program": "our DFT code", "known_error": "In our tests on over 100 crystals, our DFT code's and VASP's mean charges of an element differed by 0.01 e in the median, and by about 0.3 e at most, in perchlorates, where our DFT code's match a calculation with all the electrons."}, "notes": ["Sites are numbered by element in the order of the structure's list, and are given only where an element's atoms differ by 0.05 e or more.", "A Bader charge is not an oxidation state: in a salt it's usually smaller, and in an alloy it also counts how the atoms share the space.", "Our own script averages the atoms' charges, and gives any maximum of the density on a bond between two like atoms of a non-metal or metalloid to those atoms.", "Electrons between the atoms, as in an electride, count as an atom's unless the density has a maximum there."], "values": {"mean_charges_e": {"Sc": 1.58, "Pd": -0.8, "Ge": -0.78}, "charges_of_unlike_sites_e": {"Ge1": -1.01, "Ge2": -0.67}, "mean_basin_volumes_Å3": {"Sc": 11.5, "Pd": 20.5, "Ge": 20.5}}, "structure": {"cell": {"a": 4.033, "b": 9.775, "c": 13.33}, "sites": [["Sc", "2a", 0, 0, 0], ["Sc", "4h", 0, 0.1695, 0.5], ["Sc", "4i", 0, 0, 0.269], ["Pd", "8l", 0, 0.2689, 0.1702], ["Ge", "4j", 0.5, 0, 0.4081], ["Ge", "8l", 0, 0.3744, 0.3588]], "relaxed_in": "r²SCAN", "starting_structure": "a calculated one, made by putting other elements into a structure from the Materials Project or the Crystallography Open Database and relaxing it with the learned potential PET-OMat"}, "ground_state": {"method": "r²SCAN", "program": "our DFT code", "energy_above_hull_meV_per_atom": 0, "magnetic_order": "none"}, "run_times": {"this_property": ["Our DFT code, r²SCAN single point with Bader charges (15 atoms, 375 k-points): 20 s on 16 vCPUs (AMD EPYC)."]}}